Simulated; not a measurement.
{"formula": "La3In2Ga2", "space_group": "C2/m", "property": "Bader charges", "method": {"name": "r²SCAN, with Bader's analysis of the density", "program": "our DFT code", "known_error": "In our tests on over 100 crystals, our DFT code's and VASP's mean charges of an element differed by 0.01 e in the median, and by about 0.3 e at most, in perchlorates, where our DFT code's match a calculation with all the electrons."}, "notes": ["Sites are numbered by element in the order of the structure's list, and are given only where an element's atoms differ by 0.05 e or more.", "A Bader charge is not an oxidation state: in a salt it's usually smaller, and in an alloy it also counts how the atoms share the space.", "Our own script averages the atoms' charges, and gives any maximum of the density on a bond between two like atoms of a non-metal or metalloid to those atoms.", "Electrons between the atoms, as in an electride, count as an atom's unless the density has a maximum there."], "caution": "The crystal's structure or ground state is in some doubt; see the notes after the results.", "structure": {"cell": {"a": 12.107, "b": 4.246, "c": 8.654, "beta": 114.59}, "sites": [["La", "2a", 0, 0, 0], ["La", "4i", 0.1926, 0, 0.6539], ["In", "4i", 0.4692, 0, 0.6653], ["Ga", "4i", 0.311, 0, 0.0555]], "relaxed_in": "r²SCAN", "starting_structure": "a calculated one from the Alexandria database"}, "values": {"mean_charges_e": {"La": 1.32, "In": -1.08, "Ga": -0.89}, "charges_of_unlike_sites_e": {"La1": 1.4, "La2": 1.28}, "mean_basin_volumes_Å3": {"La": 26.8, "In": 35.8, "Ga": 25.2}}, "ground_state": {"method": "r²SCAN", "program": "our DFT code", "energy_above_hull_meV_per_atom": 44, "magnetic_order": "ferromagnetic", "kind_of_order_is_decided_in_this_method": false}, "notes_on_the_results": {"notes": ["The remaining notes are on the crystal's structure and ground state.", "The magnetic order is undecided, since the lowest states are too close to rank with confidence. DFT often gives a metal weak moments that the real one lacks, so this one's may not be real."]}, "run_times": {"this_property": ["Our DFT code, r²SCAN single point with Bader charges (7 atoms, 480 k-points, spin-polarised): 46 s on 16 vCPUs (AMD EPYC)."]}}